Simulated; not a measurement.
{"formula": "LiCdP", "space_group": "F-43m", "property": "an insulator's band gap by Slater's half-occupation idea, a semilocal stand-in for GW", "method": {"name": "the DFT-1/2 method, starting from the crystal as relaxed in r²SCAN", "program": "VASP 6.6.1; Quantum ESPRESSO 7.5 for the free atoms' tabulated potentials", "run_in": "PBEsol-1/2", "in_general": "Ferreira, Marques and Teles's method (2008) adds to PBEsol the change in an atom's potential on losing half an electron, cut off to give the widest gap. It is self-consistent, without spin–orbit coupling. Against Tran and Blaha's measured gaps (2017), ours average 0.3 eV too wide for 32 semiconductors (at worst 1.0), and too narrow for five wide-gap oxides (0.5), seven wide-gap halides (1.0), and copper(I) oxide and halides (0.9). Quantum ESPRESSO's atomic code gives that change in the potential, and VASP the levels. Our own scripts trim the change, add it to the PAW data, choose the shells and radii, and find the band edges.", "caveats": ["Its base functional and its rule for d shells were kept here partly because the alternatives overshot measured gaps further, and this crystal may have been among those compared."]}, "caution": "Some of these results are doubtful; see the notes after them.", "values": {"band_gap_in_PBEsol-1/2_in_eV": 1.76, "excess_of_the_least_direct_gap_over_the_band_gap_in_PBEsol-1/2_in_eV": 0}, "structure": {"cell": {"a": 6.092}, "sites": [["Li", "4a", 0, 0, 0], ["Cd", "4b", 0.5, 0.5, 0.5], ["P", "4c", 0.25, 0.25, 0.25]], "relaxed_in": "r²SCAN", "starting_structure": "a calculated one from the Open Quantum Materials Database"}, "notes_on_the_results": {"notes": ["Band gap in PBEsol-1/2, by VASP, on the structure that r²SCAN gave: 1.76 eV, direct, at Γ.", "In plain PBEsol, the valence top's projection on the atoms' orbitals is 78% P p and 16% Cd d. Half an electron was taken from P 3p.", "The radius was scanned on a coarser k-mesh, where plain PBEsol gives a gap of 0.54 eV. With P 3p's potential cut off at 1.69, 1.98 and 2.31 Å, the gap is 1.37, 1.71 and 1.68 eV, so 2.11 Å was taken, at the peak of a curve through those.", "With the correction, Cd 4d holds 20% of the top on that mesh, short of the quarter from which a shell is corrected. Correcting it too would give 2.07 eV there, in place of 1.75. That threshold is only a convention, and a like crystal may fall on its other side.", "With the correction, the projection is 75% P p and 20% Cd d at the valence top, and 49% P s and 48% Cd s at the conduction bottom.", "Band gap in r²SCAN itself, by our DFT code in the ground state: 1.11 eV, direct, at Γ."]}, "run_times": {"this_calculation": ["VASP, PBEsol-1/2 ground state and band-edge search, with the coarser runs that choose the correction (3 atoms, 6×6×6 k-mesh): 51 s on 16 vCPUs (AMD EPYC)."]}}